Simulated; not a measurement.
{"formula": "TlCrVCl6", "space_group": "P-31c", "property": "relaxed structure and formation energy", "method": {"name": "r²SCAN+U+rVV10 (U = 1 eV on Cr and 1 eV on V)", "program": "our DFT code", "known_error": "On oxides and halides with a U in our tests, it missed measured formation enthalpies by 0.03 eV per atom and volumes by 2% on average. Its competing phases and elements may have used any of our builds. Put on one zero, their energies agreed within 0.13 meV per atom in nine of ten, but about one magnetic run in fifty ended in another state."}, "notes": ["A learned potential took the relaxation's first steps, and DFT finished it. No distortion of lower symmetry was looked for, except any that an order of spins or orbitals brings, so the crystal may be unstable against one.", "The values with spin–orbit coupling rest on a further run, with no atom moved and the spins started along c. All the others leave it out. In our tests on six compounds, our DFT code and VASP differed by 0.01 eV per atom on average in the coupling's effect on the formation energy.", "The hull is built from a list of measured and predicted phases of these elements, in the same method. Most of those were relaxed by a learned potential and then loosely by DFT, which in a few left the potential's cell as it was.", "The energies of the metals with a U, and of O₂, F₂ and Cl₂, each have a shift that is fitted to measured formation enthalpies.", "The formation energy is relative to hcp Tl, Cr's fitted energy, V's fitted energy and Cl₂'s fitted energy.", "Our list of phases has no other structure of this formula, so none was compared.", "In our tests on five chlorides and bromides, the gap in r²SCAN with a U was up to 1.5 eV too narrow.", "r²SCAN+U+rVV10 can choose the wrong magnetic order, or give one to a crystal that really has none."], "caution": "Some of these results are doubtful; see the notes after them.", "values": {"formation_energy_eV_per_atom": -1.419, "energy_above_hull_meV_per_atom": 35, "band_gap_eV": 0.9, "gap_is_direct": false, "least_direct_gap_eV": 0.96, "density_g_per_cm3": 3.61, "volume_Å3_per_atom": 26.6, "magnetic_order": "ferromagnetic", "kind_of_order_is_decided_in_this_method": false, "net_moment_μB_per_formula_unit": 6.0, "formation_energy_with_spin_orbit_eV_per_atom": -1.398, "band_gap_with_spin_orbit_eV": 0.88, "dimensions_of_bonding": 3, "is_polar": false, "nearest_neighbours_Å": {"Cr–Cl": 2.37, "V–Cl": 2.48, "Tl–Cl": 3.14}, "neighbours": {"Tl": "6 Cl at 3.14 Å [TlCl₆ octahedron, angles 78 to 102°]", "Cr": "6 Cl at 2.37 Å [CrCl₆ octahedron, angles 86 to 94°]", "V": "6 Cl at 2.48 Å [VCl₆ octahedron, angles 81 to 94°]", "Cl": "1 Cr at 2.37 Å, 1 V at 2.48 Å (Cr–Cl–V 97°) and 1 Tl at 3.14 Å"}, "shortest_distances_of_other_pairs_Å": {"Cr–V": 3.62}, "lowest_mixture_of_other_formulas": [{"formula": "Tl3Cr2Cl9", "space_group": "P6_3/mmc", "share_of_atoms": 0.518, "formation_energy_eV_per_atom": -1.353, "structure_is_from": "Alexandria"}, {"formula": "VCl2", "space_group": "P-3m1", "share_of_atoms": 0.333, "formation_energy_eV_per_atom": -1.623, "structure_is_from": "the Materials Project"}, {"formula": "CrCl3", "space_group": "R-3", "share_of_atoms": 0.148, "formation_energy_eV_per_atom": -1.428, "structure_is_from": "the Materials Project"}], "energy_above_that_mixture_meV_per_atom": 35}, "structure": {"cell": {"a": 6.264, "c": 14.088}, "sites": [["Tl", "2b", 0, 0, 0], ["Cr", "2c", "1/3", "2/3", 0.25], ["V", "2d", "2/3", "1/3", 0.25], ["Cl", "12i", 0.0133, 0.3701, 0.1533]], "relaxed_in": "r²SCAN+U+rVV10 (U = 1 eV on Cr and 1 eV on V)", "before_relaxation": {"source": "a calculated one from the Alexandria database", "space_group": "P-31c", "cell": {"a": 6.328, "c": 14.411}, "sites": [["Tl", "2b", 0, 0, 0], ["Cr", "2c", "1/3", "2/3", 0.25], ["V", "2d", "2/3", "1/3", 0.25], ["Cl", "12i", 0.0041, 0.3691, 0.1559]]}}, "notes_on_the_results": {"notes": ["Through its 6 Cl, Tl shares corners with 6 Cr and 6 V. Through its 6 Cl, Cr shares edges with 3 V, and corners with 6 Tl. Through its 6 Cl, V shares edges with 3 Cr, and corners with 6 Tl.", "The magnetic order is undecided, since the lowest states are too close to rank with confidence.", "The gap depends on the order: in r²SCAN+U+rVV10 and on the same k-points, another state, with opposed spins and no net moment, has a gap that is 0.12 eV wider.", "Occupations of the d shells' natural orbitals, out of 1 for each spin, with U = 1 eV on Cr and 1 eV on V: Cr, majority 0.99 × 2, 0.98, 0.39 × 2 and minority 0.24 × 2, 0.08 × 2, 0.07; V, majority 0.97 × 3, 0.17 × 2 and minority 0.13 × 2, 0.04 × 2, 0.03.", "The band gap is indirect, from a point near k = (0.67, −0.33, 0.22) to a point near k = (0.21, 0.21, 0.24). Both edges of the gap belong to the majority spin. The least direct gap within one spin lies at a point near k = (0.63, −0.27, 0.27). Here k is in the reciprocal axes of the conventional cell."]}, "run_times": {"relaxation_and_ground_state": ["The learned potential PET-OMat, first guess at the structure, which DFT may not use (18 atoms): 11 s on 4 vCPUs (AMD EPYC).", "Our DFT code, r²SCAN+U+rVV10 single point, 2 runs (18 atoms): 18 s (48 k-points, light settings) and 27 s (32 k-points, spin-polarised) on 4 vCPUs (Intel Xeon).", "Our DFT code, r²SCAN+U+rVV10 single point, 17 runs (spin-polarised): from 5 s (18 atoms, 48 k-points, light settings) to 49 s (36 atoms, 24 k-points, light settings) on 16 vCPUs, summing to 4.8 min.", "Our DFT code, r²SCAN+U+rVV10 relaxation, 3 runs (18 atoms, spin-polarised): from 11 s (108 k-points, 2 steps) to 27 s (48 k-points, 7 steps) on 16 vCPUs, summing to 55 s.", "Our DFT code, r²SCAN+U+rVV10 single point with band energies, 4 runs (18 atoms, spin-polarised): from 17 s (108 k-points, bands at 50 k-points) to 36 s (108 k-points, bands at 56 k-points) on 16 vCPUs, summing to 98 s.", "Our DFT code, r²SCAN+U+rVV10+SOC single point with band energies (18 atoms, 32 k-points, bands at 17 k-points): 16 s on 16 vCPUs (AMD EPYC).", "Together these used 2.1 vCPU-hours."]}}